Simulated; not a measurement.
{"formula": "Cs2KMn3F12", "space_group": "C2/c", "property": "surface energy and band edges", "of": {"face": "(0 0 1)", "terminations": ["half a plane of K, with Cs at 0.89 Å beneath it as cut", "half a plane of K, with Cs at 0.89 Å beneath it as cut"]}, "method": {"name": "r²SCAN+U (U = 1.7 eV on Mn) on a slab, with HSE06 for the band edges that are marked so", "program": "dft", "known_error": "Magnets with a gap are untested, and on ten faces of other crystals ionisation energies were on average 0.8 eV too low in r²SCAN and 0.4 eV off in HSE06, and up to 1.7 and 1.1 too low. No slab in those tests had a U."}, "notes": ["The slab was started in the crystal's magnetic order, and no other was tried at the face.", "The band edges are the crystal's own, and leave out the face's states in the gap, which either side may hold.", "The moments are sizes, for each element's outermost atoms, however deep those lie. Each is within a sphere whose radius is about 0.4 of its atom's shortest bond, so a change in that bond at the face changes the value by that alone.", "The cut leaves half of one plane on each side, and a face that ends in a whole plane can have very different values.", "The slab's two sides end in the same planes, but their atoms may lie differently, so its energy and stress are their means, and any pair of numbers has one for each.", "In the slab's middle, the orbitals that have a U started from the crystal's own filling. Near its faces they went on from a thinner slab's, which had started from that too. The free atoms were slightly shaken. The outer ions' other fillings weren't searched, and one may lie lower.", "The slab is bare and stoichiometric. A learned potential (PET-OMat) chose its cut and starting positions, from which r²SCAN+U relaxed it, with its middle held. A reconstruction may have been missed.", "The remaining notes are on the crystal's structure and ground state.", "In our tests on five chlorides and bromides, the gap in r²SCAN with a U was up to 1.5 eV too narrow. We have tested no fluoride, whose gap may be several eV too narrow.", "r²SCAN+U can choose the wrong magnetic order, or give one to a crystal that really has none."], "caution": "Some of these results are doubtful; see the notes after them.", "structure": {"cell": {"a": 13.145, "b": 7.61, "c": 12.611, "beta": 108.52}, "sites": [["Cs", "8f", 0.1912, 0.2135, 0.3244], ["K", "4e", 0, 0.7266, 0.25], ["Mn", "4a", 0, 0, 0], ["Mn", "4b", 0, 0.5, 0], ["Mn", "4c", 0.25, 0.25, 0], ["F", "8f", 0.0116, 0.0318, 0.146], ["F", "8f", 0.0519, 0.2327, 0.533], ["F", "8f", 0.0718, 0.4621, 0.1479], ["F", "8f", 0.1246, 0.4474, 0.9616], ["F", "8f", 0.164, 0.0773, 0.0354], ["F", "8f", 0.2015, 0.1842, 0.8526]], "relaxed_in": "r²SCAN+U (U = 1.7 eV on Mn)", "starting_structure": "a calculated one from the Materials Project", "slab": {"atoms": 144, "thickness_A": 23.9, "surface_cell": {"a": 7.59, "b": 13.17, "gamma": 89.9}}}, "values": {"mean_surface_energy_J_per_m2": 0.35, "ionisation_energy_eV": [5.17, 5.2], "electron_affinity_eV": [3.17, 3.2], "ionisation_energy_hse06_eV": [6.2, 6.23], "electron_affinity_hse06_eV": [2.49, 2.52], "filled_surface_states_above_valence_top_eV": 0.14, "mean_tensile_surface_stress_averaged_over_directions_N_per_m": 0.1, "outer_atoms_move_out_from_slab_middle_A": [{"K": -0.26}, {"K": -0.25}], "moment_within_spheres_of_topmost_atoms_μB": [{"Mn": 3.26}, {"Mn": 3.26}], "their_moment_within_spheres_in_the_crystal_μB": [{"Mn": 3.27}, {"Mn": 3.27}]}, "ground_state": {"method": "r²SCAN+U", "program": "dft", "energy_above_hull_meV_per_atom": 0, "magnetic_order": "ferromagnetic", "kind_of_order_is_decided_in_this_method": false}, "notes_on_the_results": {"notes": ["Those differ slightly, which adds to the error of any difference between the runs, and can by itself fail a check.", "In HSE06 the crystal and the slab may have their open shells in different states, so its band edges are less sure.", "The cut breaks 12.0 Cs–F (2.96 to 3.10 Å) and 10.0 K–F (2.64 to 3.04 Å) bonds per nm², besides 4.0 Cs–F (3.70 Å) contacts, for the two new faces together.", "The remaining notes are on the crystal's structure and ground state.", "The magnetic order is undecided, since the lowest states are too close to rank with confidence."]}, "run_times": {"this_property": ["The learned potential PET-OMat, first guess at the structure, which DFT may not use (36 atoms): 9 s on 4 vCPUs (AMD EPYC).", "The learned potential PET-OMat, screening and relaxations of candidate slabs, 5 runs: from 1.8 min (at most 96 atoms, 1 face) to 6.0 min (at most 200 atoms, 7 faces) on 16 vCPUs, summing to 19 min.", "r²SCAN+U single point, 22 runs (spin-polarised): from 13 s (36 atoms, 24 k-points) to 11 min (144 atoms, 6 k-points, cell with vacuum) on 16 vCPUs, summing to 61 min.", "r²SCAN+U single point, 5 runs (108 atoms, spin-polarised, cell with vacuum): from 16 min to 34 min (both of those: 40 k-points) on 32 vCPUs (Intel Xeon), summing to 1.8 h.", "r²SCAN+U relaxation in a fixed cell, 6 runs (spin-polarised): from 74 s (36 atoms, 30 k-points, 5 steps) to 18 min (108 atoms, 6 k-points, cell with vacuum, 7 steps) on 16 vCPUs, summing to 31 min.", "r²SCAN+U single point with band energies, 3 runs (spin-polarised): from 16 s (36 atoms, 15 k-points, bands at 1 k-point) to 12 min (144 atoms, 6 k-points, bands at 17 k-points, cell with vacuum) on 16 vCPUs, summing to 18 min.", "HSE06 single point with band energies (36 atoms, 15 k-points, bands at 2 k-points, spin-polarised): 74 s on 32 vCPUs (Intel Xeon).", "HSE06 single point, 2 runs (72 atoms, 2 k-points, spin-polarised, cell with vacuum): 37 to 54 min each on 32 vCPUs (Intel Xeon).", "r²SCAN+U single point (72 atoms, 9 k-points, spin-polarised, cell with vacuum): 7.8 min on 16 vCPUs (AMD EPYC).", "r²SCAN+U single point (72 atoms, 64 k-points, spin-polarised, cell with vacuum): 47 min on 32 vCPUs (Intel Xeon).", "Together these used 169 vCPU-hours.", "These runs were for 8 cuts of its faces together."]}}